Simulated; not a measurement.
{"formula": "C15H10F3N5O2", "space_group": "P-1", "property": "spin–orbit splittings at the band edges", "method": {"name": "r²SCAN with spin–orbit coupling", "program": "dft", "known_error": "In our tests on 11 semiconductors with no atom heavier than tellurium, r²SCAN's split-off energies were typically 5% under the measured ones (in Carrier and Wei, arXiv:cond-mat/0403409), while its gaps are usually too narrow, and its spin splittings have had only one test against measurement (Sakano et al., arXiv:1205.3005)."}, "notes": ["The bands, and so the gap, were made self-consistent with spin–orbit coupling, with no atom moved.", "The crystal has an inversion, which with time reversal keeps every level twofold, so no band's spins are split.", "Coordinates of k are in the reciprocal axes of the conventional cell."], "caution": "The crystal's structure or ground state is in some doubt; see the notes after the results.", "structure": {"cell": {"a": 5.843, "b": 8.471, "c": 14.524, "alpha": 82.05, "beta": 79.39, "gamma": 83.01}, "sites": [["C", "2i", 0.0143, 0.1431, 0.155], ["C", "2i", 0.0376, 0.9768, 0.1675], ["C", "2i", 0.038, 0.7158, 0.5273], ["C", "2i", 0.0733, 0.9323, 0.6139], ["C", "2i", 0.1058, 0.0983, 0.8776], ["C", "2i", 0.1542, 0.774, 0.8941], ["C", "2i", 0.1638, 0.0677, 0.3486], ["C", "2i", 0.1971, 0.2847, 0.433], ["C", "2i", 0.1732, 0.8227, 0.5517], ["C", "2i", 0.2042, 0.8846, 0.2221], ["C", "2i", 0.2992, 0.1762, 0.3702], ["C", "2i", 0.3047, 0.8592, 0.9319], ["C", "2i", 0.3292, 0.7355, 0.2135], ["C", "2i", 0.3635, 0.4201, 0.6878], ["C", "2i", 0.4715, 0.7175, 0.2827], ["H", "2i", 0.0883, 0.2283, 0.8742], ["H", "2i", 0.1248, 0.2121, 0.1824], ["H", "2i", 0.1162, 0.6338, 0.4765], ["H", "2i", 0.1747, 0.0209, 0.63], ["H", "2i", 0.3027, 0.3676, 0.4518], ["H", "2i", 0.321, 0.6539, 0.1638], ["H", "2i", 0.3549, 0.8248, 0.5187], ["H", "2i", 0.4829, 0.1729, 0.3395], ["H", "2i", 0.4362, 0.1377, 0.9915], ["H", "2i", 0.5185, 0.6726, 0.9822], ["O", "2i", -0.0028, 0.463, 0.1083], ["O", "2i", 0.3423, 0.5269, 0.9335], ["N", "2i", 0.1659, 0.6027, 0.9072], ["N", "2i", 0.2763, 0.9431, 0.2943], ["N", "2i", 0.2663, 0.0215, 0.925], ["N", "2i", 0.4407, 0.8422, 0.3315], ["N", "2i", 0.4789, 0.7925, 0.9759], ["F", "2i", 0.1376, 0.3904, 0.7104], ["F", "2i", 0.3853, 0.5513, 0.7269], ["F", "2i", 0.4051, 0.4586, 0.5933]], "relaxed_in": "r²SCAN+rVV10", "starting_structure": "a measured one from the Crystallography Open Database"}, "values": {"r²SCAN_gap_without_the_coupling_eV": 1.78, "r²SCAN_gap_with_the_coupling_eV": 1.78, "valence_top_at": "zone-boundary point k = (0, 0.5, 0)", "conduction_bottom_at": "zone-boundary point k = (0, 0.5, 0.5)", "valence_spin_splitting_meV": 0, "valence_spin_splitting_coefficient_α_eV_Å": 0, "conduction_spin_splitting_meV": 0, "conduction_spin_splitting_coefficient_α_eV_Å": 0}, "ground_state": {"method": "r²SCAN+rVV10", "program": "dft", "energy_above_hull_meV_per_atom": 368, "magnetic_order": "none"}, "notes_on_the_results": {"notes": ["Without the coupling, neither edge is a threefold level that lies clear of the other bands, so no split-off energy is given.", "The remaining notes are on the crystal's structure and ground state.", "Its volume ends 6% smaller than in the measured structure from which it began. The calculation leaves out thermal and zero-point expansion.", "In our tests on crystals of molecules, so narrow a gap in r²SCAN+rVV10 was typically 25 to 40% narrower than HSE06's, which may itself be too narrow."]}, "run_times": {"this_property": ["r²SCAN single point, 2 runs (70 atoms): 17 s (18 k-points) and 18 s (60 k-points) on 16 vCPUs.", "r²SCAN single point with band energies, 2 runs (70 atoms, 18 k-points): 19 s (bands at 45 k-points) and 36 s (bands at 75 k-points) on 16 vCPUs (AMD EPYC).", "r²SCAN+SOC single point with band energies (70 atoms, 18 k-points, with a search for the band edges over many further k-points): 26 s on 16 vCPUs (AMD EPYC).", "Together these used 31 vCPU-minutes."]}}